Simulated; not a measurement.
{"formula": "Sr3Zn4In2", "space_group": "C2/m", "property": "Bader charges", "method": {"name": "r²SCAN, with Bader's analysis of the density", "program": "our DFT code", "known_error": "In our tests on over 100 crystals, our DFT code's and VASP's mean charges of an element differed by 0.01 e in the median, and by about 0.3 e at most, in perchlorates, where our DFT code's match a calculation with all the electrons."}, "notes": ["Sites are numbered by element in the order of the structure's list, and are given only where an element's atoms differ by 0.05 e or more.", "A Bader charge is not an oxidation state: in a salt it's usually smaller, and in an alloy it also counts how the atoms share the space.", "Our own script averages the atoms' charges, and gives any maximum of the density on a bond between two like atoms of a non-metal or metalloid to those atoms.", "Electrons between the atoms, as in an electride, count as an atom's unless the density has a maximum there."], "values": {"mean_charges_e": {"Sr": 1.34, "Zn": -0.62, "In": -0.77}, "charges_of_unlike_sites_e": {"Sr1": 1.38, "Sr2": 1.32, "Zn1": -0.55, "Zn2": -0.69}, "mean_basin_volumes_Å3": {"Sr": 20.7, "Zn": 26.7, "In": 34.0}}, "structure": {"cell": {"a": 11.628, "b": 4.729, "c": 9.135, "beta": 109.48}, "sites": [["Sr", "2a", 0, 0, 0], ["Sr", "4i", 0.357, 0, 0.3133], ["Zn", "4i", 0.0842, 0, 0.4236], ["Zn", "4i", 0.2722, 0, 0.9424], ["In", "4i", 0.3505, 0, 0.6869]], "relaxed_in": "r²SCAN", "starting_structure": "a calculated one from the Alexandria database"}, "ground_state": {"method": "r²SCAN", "program": "our DFT code", "energy_above_hull_meV_per_atom": 28, "magnetic_order": "none"}, "run_times": {"this_property": ["Our DFT code, r²SCAN single point with Bader charges (9 atoms, 450 k-points): 15 s on 16 vCPUs (AMD EPYC)."]}}